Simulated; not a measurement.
{"series": "Adatoms on Cu(111) with a quarter monolayer of S", "what_changes": "the adatom", "about": "These values are gathered from the members' own records, and the series may have further members that aren't given here. A pair of members is compared in the methods that have both. The methods disagree on it if two put it in opposite orders, each by more than any stated margin, and it's otherwise too close to tell if one is within that margin. Signs are counted likewise. A percentage is null where the mean size is within the margin. Agreement between methods doesn't show that they're right.", "quantities": [{"quantity": "barrier for hopping, in the easiest direction, in eV", "methods_and_checks": ["Plane-wave PAW in the DFT code. Sites and paths were searched on a learned potential that was corrected to each member's first method, and were converged in every semilocal one, while any hybrid's values are single points. A barrier for hopping is the highest saddle on the lowest route that was found from the adatom's lowest site to a copy of it, less that site's energy. On flat faces, mostly of metals, r²SCAN+rVV10's barriers have a median error of 26% against 87 measurements, which misses our mark of 20%. No strained, capped, alloyed or partly covered metal was among them."], "members": [{"member": "Co", "r²SCAN+rVV10": 0.493, "PBEsol": 0.688, "RPBE": 0.597}, {"member": "Cu", "r²SCAN+rVV10": 0.497, "PBEsol": 0.525, "RPBE": 0.553}, {"member": "Mo", "r²SCAN+rVV10": 1.27, "PBEsol": 1.645, "RPBE": 1.577}, {"member": "Ru", "note": "Its own record lists a doubt.", "r²SCAN+rVV10": 0.624, "PBEsol": 0.897, "RPBE": 0.79}, {"member": "W", "r²SCAN+rVV10": 1.804, "PBEsol": 1.826}], "agreement": {"margin": 0.02, "all methods": {"on_each_member's_sign": {"agree": 5, "disagree": 0}, "on_each_pair's_order": {"agree": 9, "disagree": 0, "too_close_to_tell": 1}}, "PBEsol against r²SCAN+rVV10": {"on_each_member's_sign": {"agree": 5, "disagree": 0}, "on_each_pair's_order": {"agree": 9, "disagree": 0, "too_close_to_tell": 1}, "mean_difference": 0.179, "mean_absolute_difference_as_percent_of_the_mean_size": 19.0, "mean_absolute_difference_in_changes_between_members_as_percent_of_their_mean_size": 28.0}, "RPBE against r²SCAN+rVV10": {"on_each_member's_sign": {"agree": 4, "disagree": 0}, "on_each_pair's_order": {"agree": 5, "disagree": 0, "too_close_to_tell": 1}, "mean_difference": 0.158, "mean_absolute_difference_as_percent_of_the_mean_size": 21.9, "mean_absolute_difference_in_changes_between_members_as_percent_of_their_mean_size": 33.2}}}, {"quantity": "adsorption energy, in eV", "methods_and_checks": ["Plane-wave PAW in the DFT code. Sites and paths were searched on a learned potential that was corrected to each member's first method, and were converged in every semilocal one, while any hybrid's values are single points. An adsorption energy is from the clean slab and the free atom, and is negative where the atom binds. Against 26 measured adsorption energies of metal atoms, nearly all on metals, r²SCAN+rVV10's median error is 26% (0.53 eV; always guessing the measured median gives 15%), and it binds too strongly in 21. That misses our mark of 10%."], "members": [{"member": "Co", "r²SCAN+rVV10": -4.298, "PBEsol": -4.912, "RPBE": -3.491}, {"member": "Cu", "r²SCAN+rVV10": -3.966, "PBEsol": -3.876, "RPBE": -2.891}, {"member": "Mo", "r²SCAN+rVV10": -5.019, "PBEsol": -6.124, "RPBE": -4.882}, {"member": "Ru", "note": "Its own record lists a doubt.", "r²SCAN+rVV10": -5.09, "PBEsol": -6.214, "RPBE": -4.535}, {"member": "W", "r²SCAN+rVV10": -7.09, "PBEsol": -7.884, "RPBE": -6.675}], "agreement": {"margin": 0.02, "all methods": {"on_each_member's_sign": {"agree": 5, "disagree": 0}, "on_each_pair's_order": {"agree": 9, "disagree": 1}}, "PBEsol against r²SCAN+rVV10": {"on_each_member's_sign": {"agree": 5, "disagree": 0}, "on_each_pair's_order": {"agree": 10, "disagree": 0}, "mean_difference": -0.709, "mean_absolute_difference_as_percent_of_the_mean_size": 14.6, "mean_absolute_difference_in_changes_between_members_as_percent_of_their_mean_size": 41.5}, "RPBE against r²SCAN+rVV10": {"on_each_member's_sign": {"agree": 5, "disagree": 0}, "on_each_pair's_order": {"agree": 9, "disagree": 1}, "mean_difference": 0.598, "mean_absolute_difference_as_percent_of_the_mean_size": 11.7, "mean_absolute_difference_in_changes_between_members_as_percent_of_their_mean_size": 32.2}}}]}